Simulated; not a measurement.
{"formula": "SiAs", "space_group": "C2/m", "property": "point defect", "of": {"defect": "O on As's site", "site": ["As", "4i", 0.3342, 0, 0.3282]}, "method": {"name": "r²SCAN+rVV10 supercell at one k-point, searched from several starting structures in PBEsol, corrected for its size, and set against HSE06's band edges", "program": "VASP 6.6.1, with our DFT code for the band edges and the permittivity, and pydefect 0.10.1 for the correction", "known_error": "Twenty donors' levels were 0.15 eV from measured ones on average, but the seven deeper than 0.1 eV were 0.4 off and the worst 1.4; formation energies were 0.5 eV off for Schottky and Frenkel pairs, nearly all in halides, and a like calculation of neutral oxygen vacancies was 0.8 eV off."}, "notes": ["O₂ is taken as no richer than at 1000 K and 1 bar, and all else is at 0 K.", "Only the nearest neighbours are listed, so longer bonds may be left out.", "The remaining notes are on the crystal's structure and ground state.", "The gap in r²SCAN+rVV10 is typically 20 to 30% too narrow, by our tests."], "caution": "Some of these results are doubtful; see the notes after them.", "structure": {"cell": {"a": 16.235, "b": 3.67, "c": 9.63, "beta": 107.04}, "sites": [["Si", "4i", 0.0665, 0, 0.0901], ["Si", "4i", 0.2629, 0, 0.7063], ["Si", "4i", 0.368, 0, 0.5853], ["As", "4i", 0.0383, 0, 0.322], ["As", "4i", 0.3342, 0, 0.3282], ["As", "4i", 0.3496, 0, 0.9524]], "relaxed_in": "r²SCAN+rVV10", "starting_structure": "a calculated one from the Open Quantum Materials Database"}, "values": {"host_band_gap_eV": 1.52, "stable_charges": [1, -1], "transition_levels": [{"charges": "+1/-1", "above_valence_band_eV": 0.31, "below_conduction_band_eV": 1.22}], "formation_energy_with_fermi_level_at_valence_band_top_eV": {"+1": 2.46, "-1": 3.07}, "formation_energy_with_fermi_level_in_mid_gap_eV": 2.31, "growth_for_these_energies": {"favours_the_defect": "most", "chemical_potentials_from_elements_at_0_K_eV": {"O": -4.58, "As": -0.23}, "in_equilibrium_with": ["elemental Si", "solid SiO₂ from the Materials Project"]}}, "ground_state": {"method": "r²SCAN+rVV10", "program": "our DFT code", "energy_above_hull_meV_per_atom": 0, "magnetic_order": "none"}, "notes_on_the_results": {"notes": ["Charges from +1 to −1 were calculated, in a supercell of 48 atoms whose images lie 9.8 Å apart. There, at one mean-value k-point, away from Γ, VASP relaxed eleven defect structures with PBEsol, and then, with r²SCAN+rVV10, the best at each charge that the defect held. A relaxation stops, often at its first step in the second functional, once it is predicted to gain under 4 meV more in the first or 8 meV in the second, and that gain is counted. One that runs out of steps may have up to 50 meV left. The size correction (after Kumagai and Oba) uses a static permittivity of 7.7 to 11.7 by axis. Of three sites it is on the one that is lowest at a charge of +1, by 0.07 and 0.14 eV in PBEsol. Its other charges were started only there, and on another site its levels may differ.", "Aligned by the mean electrostatic potential, HSE06's valence-band top lies 0.18 eV below r²SCAN+rVV10's, and its conduction-band bottom 0.20 eV above r²SCAN+rVV10's, whose gap is 1.15 eV with the supercell's settings. Unless it is said below, a deep level stays put while those edges move, so its depth changes by that edge's shift.", "The level (+1/−1) takes more than one electron at once (negative U), and there the charge 0 lies 0.22 eV higher by a hydrogen-like estimate.", "At a charge of +1, it has 3 Si at 1.85 to 1.90 Å, where As had 3 Si at 2.38 Å, and lies 1.1 Å off the site. At a charge of −1, it has 2 Si at 1.66 to 1.70 Å, where As had 3 Si at 2.38 Å (of which 1 Si is now 2.87 Å away), and lies 1.0 Å off the site, and one Si atom has moved 0.7 Å towards the defect's site."]}, "run_times": {"this_property": ["Our DFT code, r²SCAN single point, 2 runs (12 atoms): 6 s (36 k-points) and 26 s (144 k-points) on 4 vCPUs (Intel Xeon).", "Our DFT code, r²SCAN single point with band energies, 5 runs (12 atoms): from 7 s (36 k-points, bands at 15 k-points) to 22 s (36 k-points, bands at 90 k-points) on 4 vCPUs, summing to 61 s.", "Our DFT code, HSE06 single point with band energies (12 atoms, 60 k-points, bands at 4 k-points): 1.9 min on 16 vCPUs (AMD EPYC).", "Our DFT code, r²SCAN DFPT Γ-point phonons, permittivity and Born charges with their ground state (12 atoms, 96 k-points, further k-points of its own for the field's response): 77 s on 16 vCPUs (AMD EPYC).", "pydefect, finite-size charge corrections, 10 runs: 2 to 3 s each on 4 vCPUs (AMD EPYC), summing to 21 s.", "Its runs, timed or not, include those on the perfect crystal, and any on an element, but not those behind its hull of competing phases."]}}